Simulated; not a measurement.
{"property": "capture of carriers at a defect's level", "host": "silicon", "formula": "Si", "space_group": "Fd-3m", "defect": "Au on a site of Si next to an interstitial F", "symbol": "Au_Si–F_i", "level": "(+1/0)", "series": ["Capture at the levels of Au_Si–F_i in silicon", "Capture at the (+1/0) level of Au_Si in silicon, alone and with a neighbouring defect", "Capture at the (+1/0) level of F_i in silicon, alone and with a neighbouring defect"], "method": "Every value is calculated by DFT, and not measured, in our plane-wave PAW DFT code. Each is under its method's name: the screened hybrid HSE06; DD-r²SCAN, which is r²SCAN with a share of 1/ε∞ = 0.089 of unscreened exact exchange; the middle-range hybrid HISS; or plain r²SCAN, whose gap is too narrow. The cell has 216 sites, on r²SCAN's lattice, with a shifted 2×2×2 k-mesh and smooth cutoffs centred on 510 eV (HSE06 and HISS) and 570 eV (DD-r²SCAN and r²SCAN). Each charge's start came from a search of many sites, shapes and spins in r²SCAN and HSE06, on an earlier build. HSE06 relaxed those starts. To find two states that a downhill path joins, one charge's structure is then given the other charge and relaxed. Each method relaxed both states at those spins, and followed each along the line through the minima, with closed shells kept unpolarised. Lower electronic states were searched for at both minima's structures, and not at the other points. The points take a looser SCF tolerance than the default, which moved a test's energy by under 0.2 meV. Where the carrier leaves its orbital on the defect, the difference of the two curves is extended as a straight line. Levels have Kumagai and Oba's correction (Phys. Rev. B 89, 195205), and count from that method's own band edges. Cross-sections follow Alkauskas, Yan and Van de Walle (Phys. Rev. B 90, 075202), on each method's anharmonic curves. All take HSE06's electron–phonon coupling with the bands within 26 meV of the edge, uncorrected for the cell's charge, and a point charge's Sommerfeld factor at HSE06's harmonic mean mass. That analysis is by our own code. There is no spin–orbit coupling, dispersion term, vibrational entropy or narrowing of the gap by vibrations.", "lab_check": {"result": "This kind missed most of the marks that were set before it was compared with measurements. Only its levels passed. The figures are HSE06's, mostly for Si, Ge and GaN, and no gate oxide or silicon nitride was checked.", "levels": "Passed in HSE06 and DD-r²SCAN, and missed in the other two. 55 of 57 were found, and missed by 0.13 eV on average (10% of the gap), and by up to 0.67. DD-r²SCAN's missed by 0.13, HISS's by 0.18 and r²SCAN's by 0.28. Differences within a host missed by 0.14 eV, which is 90% of their mean size, though those over 0.2 eV had the right sign in 93% of pairs. The only three in oxides (Ga₂O₃ and ZnO) were all about 0.4 eV too shallow (34 to 71% of their depth). HSE06's gaps of GaN and AlN are 8% too narrow, and the other hybrids' 5 to 16% too wide. Oxides' gaps may be further off.", "relaxation_energies": "Missed. 20 were too large by 0.17 eV on average (53% of the measured mean), as an offset and not a factor, and the other hybrids' were larger still. In GaN about 0.07 eV of that comes from how the measured ones are defined. Changes within a host were good to 28%, and those over 0.1 eV had the right sign in 96% of pairs. Ten phonon energies were 37% too low, largely as they leave out the ions beyond the cell.", "light": "Missed. All 16 energies were too low, by 0.45 eV on average (17%; DD-r²SCAN's missed by 12% and HISS's by 11%) and by up to 1.3 in ZnO, though changes over 0.2 eV within a host all had the right sign. Ten widths in GaN were within 11% on average, but their order was unreliable.", "cross_sections": "Missed badly. 30 of 44 got a value. The 16 that release under three times their relaxation energy were off by a median factor of 10, and by up to 10⁵. The other 14 were off by a median factor of about 6,000, and by up to 10¹⁰ or more, nearly all too low, as were all 7 at attractive centres.", "barriers": "Missed. The cross-sections' own had a value for only 11, which missed by 0.02 eV on average, or as much as their size. Of the 16 classical barriers on the curves, 8 were under 0.1 eV, and the rest were 0.12 to 2.3 eV. So a high barrier or a small cross-section here doesn't show that the real capture is slow."}, "known_error": "A random sample, of 69 levels of 25 defects, was repeated in HSE06 in a cell about twice as large, at one k-point. In gaps over 2 eV the levels moved by 0.3% of the gap on average, the relaxation energies by 1.5% of their mean and the barriers by 5% of theirs. In narrower gaps those were 1.3%, 7% and 27%, the last mostly in a few cases. Cross-sections typically moved under twofold, but at worst by over 10⁵ (in Ge). By the later, fuller set of those repeats, about one in nine distances between the minima, and one in seven Huang–Rhys factors, moved by 10% or more. Searching 26 crossings in all coordinates changed their barriers by about 20% of their mean, and lowered 5 by over 0.1 eV. In a small cell, VASP's HSE06 repeated 172 sums of the two relaxation energies to 0.3% of their mean in the wider gaps, and to 0.5% in the narrower. In one more it ended in another electronic state, and was 55% higher. A barrier that rests on an extended curve is rough. Searching 61 defects again, with three times the random moves, found a lower state at 7 of their 183 stable charges (4%).", "definitions": "Q is the mass-weighted distance along the straight line from the higher charge's minimum (x = 0) to the lower's (x = 1). A charge's relaxation energy is its energy at the other's structure above its own minimum. Its phonon energy is from the cell's curvature along Q about that minimum, and its Huang–Rhys factor counts the phonons in its relaxation. A barrier on the curves is the least classical energy at which the two states meet, with the carrier at its band's edge. Tunnelling or a crossing off the line can make a real activation energy far lower, and a repulsive centre's field adds to it. Marcus's is (released − λ)²/4λ, for the mean relaxation energy λ, where the two are within twofold. A capture is inverted if it releases more than the final charge's relaxation energy. Light's energies are vertical ones, between the level and that band's edge. They're given where they lie in the gap and both charges keep the carrier on the defect, and don't show that it glows. A width is at half height, for a Gaussian. It takes one vibration along the line for all those in the cell, and so is narrower than they would give wherever soft and stiff ones both take part. A cross-section is for direct capture by many phonons alone, into one final structure, and is the coefficient over √(3kT/m), with the density-of-states mass. It leaves out capture through excited or hydrogen-like states, other vibrations, Auger capture and light, so a real one can be far larger. The carrier is taken to be in its band, though many oxides trap holes by themselves. A host's atom between the sites, with an empty site beside it, has sometimes just swung aside by about 1 Å, with its bonds whole. A small v is a vacancy.", "notes_with_values_in_HSE06_unless_they_name_another_method": ["Some of these results are doubtful; see the notes after them."], "band_gap_eV": {"HSE06": 1.14, "DD-r²SCAN": 1.15, "HISS": 1.42, "r²SCAN": 0.77}, "level_above_valence_band_eV": {"HSE06": 0.39, "DD-r²SCAN": 0.34, "HISS": 0.49, "r²SCAN": 0.2}, "distance_between_the_minima_u½Å": {"HSE06": 2.23, "DD-r²SCAN": 2.38, "HISS": 2.44, "r²SCAN": 2.5}, "longest_move_of_an_atom_Å": {"HSE06": 0.13, "DD-r²SCAN": 0.14, "HISS": 0.15, "r²SCAN": 0.25}, "states": [{"charge": 1, "net_spin_μB": 1, "structure_in_HSE06": "One Au lies between the sites, with 6 Si at 2.44 to 2.90 Å and 1 F at 2.58 Å. One F lies between the sites, with 1 Si at 1.62 Å. A 4-fold site of Si is empty, 1.46 Å from the Au and 1.13 Å from the F. Those two atoms are 2.58 Å apart.", "relaxation_energy_eV": {"HSE06": 0.1, "DD-r²SCAN": 0.1, "HISS": 0.12, "r²SCAN": 0.06}, "phonon_energy_meV": {"HSE06": 13, "DD-r²SCAN": 13, "HISS": 13, "r²SCAN": 11}, "Huang_Rhys_factor": {"HSE06": 7.8, "DD-r²SCAN": 8.1, "HISS": 9.2, "r²SCAN": 5.6}}, {"charge": 0, "net_spin_μB": 2, "structure_in_HSE06": "One Au lies between the sites, with 6 Si at 2.42 to 2.97 Å and 1 F at 2.50 Å. One F lies between the sites, with 1 Si at 1.61 Å. A 4-fold site of Si is empty, 1.32 Å from the Au and 1.18 Å from the F. Those two atoms are 2.50 Å apart.", "relaxation_energy_eV": {"HSE06": 0.1, "DD-r²SCAN": 0.09, "HISS": 0.12, "r²SCAN": 0.07}, "phonon_energy_meV": {"HSE06": 13, "DD-r²SCAN": 12, "HISS": 13, "r²SCAN": 10}, "Huang_Rhys_factor": {"HSE06": 7.7, "DD-r²SCAN": 8.1, "HISS": 9.2, "r²SCAN": 7.7}}], "electron_capture": {"reaction": "Au_Si–F_i(+1) + e⁻ → Au_Si–F_i(0)", "centre": "attractive", "energy_released_eV": {"HSE06": 0.75, "DD-r²SCAN": 0.8, "HISS": 0.93, "r²SCAN": 0.57}, "barrier_rests_on_an_extended_curve_in": "HSE06 and HISS", "barrier_on_the_curves_eV": {"HSE06": 1.78, "DD-r²SCAN": "over 2.5", "HISS": 2.45, "r²SCAN": "not found, as too few points count"}, "Marcus's_barrier_eV": {"HSE06": 1.03, "DD-r²SCAN": 1.27, "HISS": 1.38, "r²SCAN": 0.94}, "emitted_light_eV": {"HSE06": 0.65, "DD-r²SCAN": 0.71, "HISS": 0.82, "r²SCAN": 0.5}, "its_width_at_0_K_eV": {"HSE06": 0.08, "DD-r²SCAN": 0.08, "HISS": 0.09, "r²SCAN": 0.06}, "absorbed_light_that_frees_the_carrier_eV": {"HSE06": 0.85, "DD-r²SCAN": 0.91, "HISS": 1.06, "r²SCAN": 0.63}, "doubts_on_the_cross_section": "In HSE06 the capture releases over three times its relaxation energy, where one vibration gives far too little, and other routes usually take over. An attractive centre often captures much faster through its hydrogen-like states.", "direct_multiphonon_cross_section_at_300_K_cm²": {"HSE06": "under 1e-24", "DD-r²SCAN": "under 1e-24", "HISS": "under 1e-24"}, "in_HSE06": {"coupling_eV_per_u½Å": 0.005, "coupling_taken_at": "Au_Si–F_i(0)", "Sommerfeld_factor_at_300_K": 7.4}}, "hole_capture": {"reaction": "Au_Si–F_i(0) + h⁺ → Au_Si–F_i(+1)", "centre": "neutral", "energy_released_eV": {"HSE06": 0.39, "DD-r²SCAN": 0.34, "HISS": 0.49, "r²SCAN": 0.2}, "barrier_rests_on_an_extended_curve_in": "HSE06, DD-r²SCAN and HISS", "barrier_on_the_curves_eV": {"HSE06": 0.19, "DD-r²SCAN": 0.13, "HISS": 0.25, "r²SCAN": "not found, as the level stops moving"}, "Marcus's_barrier_eV": {"HSE06": 0.21, "DD-r²SCAN": 0.15, "HISS": 0.29, "r²SCAN": 0.07}, "emitted_light_eV": {"HSE06": 0.29, "DD-r²SCAN": 0.24, "HISS": 0.37, "r²SCAN": 0.14}, "its_width_at_0_K_eV": {"HSE06": 0.09, "DD-r²SCAN": 0.08, "HISS": 0.1, "r²SCAN": 0.04}, "absorbed_light_that_frees_the_carrier_eV": {"HSE06": 0.49, "DD-r²SCAN": 0.44, "HISS": 0.61, "r²SCAN": 0.28}, "doubts_on_the_cross_section": "In HSE06 the capture releases over three times its relaxation energy, where one vibration gives far too little, and other routes usually take over.", "direct_multiphonon_cross_section_at_300_K_cm²": {"HSE06": 4.8e-17, "DD-r²SCAN": 2.8e-16, "HISS": 6.8e-18}, "its_range_among_the_hybrids_in_decades": 1.6, "in_HSE06": {"coupling_eV_per_u½Å": 0.0098, "coupling_taken_at": "Au_Si–F_i(+1)", "Sommerfeld_factor_at_300_K": 1.0, "coefficient_at_300_K_cm³_per_s": 7.5e-10, "cross_section_cm²": {"150 K": 9.7e-19, "450 K": 2.5e-16}, "its_activation_energy_near_300_K_eV": 0.12}}, "agreement_between_methods": {"the_level_lies": {"in the gap's lower half": "HSE06, DD-r²SCAN, HISS and r²SCAN"}, "the_lower_barrier_on_the_curves_is": {"the hole's": "HSE06, DD-r²SCAN and HISS"}, "the_electron's_capture_is": {"inverted": "HSE06, DD-r²SCAN, HISS and r²SCAN"}, "the_hole's_capture_is": {"inverted": "HSE06, DD-r²SCAN, HISS and r²SCAN"}, "range_of_λ_among_the_hybrids_as_percent_of_its_mean": 20}, "atoms_in_HSE06": {"orbital_that_takes_the_carrier": "By Löwdin's projections at x = 0.5 and one k-point, which can make like atoms differ, it has 35% on Si2 (mostly p), 8% on Au1 (mostly d), 8% on Si3 (mostly p) and 8% on Si4 (mostly p), and 11% on the half of the atoms that is furthest from the defect.", "bonds_and_near_distances_that_change_most_Å_from_+1_to_0": ["Si5–Au1 2.870 → 2.974", "Si6–Au1 2.897 → 2.970", "Si7–Au1 2.899 → 2.971", "Si4–Au1 2.451 → 2.418", "Si3–Au1 2.451 → 2.418", "Si8–Si5 2.369 → 2.343"], "columns": "atom | place at x = 0, in Å from the defect's middle | move to x = 1, in Å | moments at x = 0 and 1, in μB", "nearest_atoms": ["F1 | -0.68 -0.77 -0.69 | -0.06 0.04 -0.06 | 0.01 0.01", "Au1 | 0.76 0.81 0.76 | -0.07 -0.09 -0.07 | 0.14 0.31", "Si1 | -1.65 -1.64 -1.65 | -0.03 -0.01 -0.03 | 0.00 0.00", "Si2 | 1.41 -1.45 1.41 | 0.02 -0.01 0.02 | -0.01 0.25", "Si3 | -1.51 1.42 1.48 | 0.01 0.04 -0.05 | 0.19 0.25", "Si4 | 1.48 1.42 -1.50 | -0.05 0.04 0.01 | 0.19 0.25", "Si5 | 2.71 0.02 2.71 | 0.02 -0.04 0.02 | 0.00 0.04", "Si6 | -0.06 2.76 2.74 | 0.01 -0.01 -0.02 | 0.04 0.04", "Si7 | 2.74 2.76 -0.06 | -0.02 -0.01 0.01 | 0.04 0.04", "Si8 | 4.04 -1.41 4.04 | 0.02 0.01 0.02 | -0.01 0.04"]}, "curves_in_HSE06": {"columns": "x | Q in u½Å | the cell's energy in eV above its own minimum, of Au_Si–F_i(+1) | of Au_Si–F_i(0). Brackets mark a point that the curve leaves out, as one charge's electrons are changing their state there or before it, and a dash one that wasn't obtained.", "points": ["-4.83 | -10.78 | 2.593 | (3.282)", "-3.53 | -7.89 | 1.396 | 2.085", "-2.33 | -5.19 | 0.603 | 1.117", "-1.15 | -2.56 | 0.145 | 0.461", "0.00 | 0.00 | 0.000 | 0.098", "0.25 | 0.56 | 0.007 | 0.055", "0.50 | 1.12 | 0.027 | 0.024", "0.75 | 1.67 | 0.059 | 0.006", "1.00 | 2.23 | 0.104 | 0.000", "2.20 | 4.91 | (0.276) | 0.135", "3.54 | 7.90 | – | 0.590", "4.95 | 11.05 | – | 1.393", "6.44 | 14.39 | – | 2.600"]}, "repeats": {"HSE06_in_64_sites_at_one_k_point": {"note": "An atom ended 0.4 Å from its start.", "level_above_valence_band_eV": 0.5, "distance_u½Å": 3.08, "relaxation_energies_eV": [0.11, 0.1], "barriers_eV": {"electron": "not found, as too few points count", "hole": 1.25}, "sum_of_that_cell's_own_two_relaxation_energies_at_those_structures_eV": {"HSE06 in our DFT code": 0.209, "HSE06 in VASP 6.6.1, at 600 eV": 0.207}}}, "host_crystal": {"primitive_cell_Å": ["0.0000 2.7221 -2.7221", "-2.7221 -2.7221 0.0000", "0.0000 2.7221 2.7221"], "supercell_matrix": [[-3, -6, -3], [-3, 0, 3], [-3, 0, -3]], "nearest_image_Å": 16.3, "means_over_directions_in_HSE06": {"optical_permittivity": 11.22, "static_permittivity": 11.2}, "masses_of_one_band_and_valley_in_HSE06": {"electron": {"density_of_states": 0.32, "harmonic_mean": 0.26}, "hole": {"density_of_states": 0.57, "harmonic_mean": 0.22}}}, "notes_on_the_results": {"notes_with_values_in_HSE06_unless_they_name_another_method": ["In Au_Si–F_i(+1), Au has left its site.", "In Au_Si–F_i(0), Au has left its site.", "Au_Si–F_i(0) has parallel spins that are shared among several atoms, which a hybrid's single determinant may favour too much.", "In the search for starts Au_Si–F_i(0) had another spin within 0.1 eV, so its spin is undecided.", "In r²SCAN the level stops moving along the line before it reaches the valence band. An excited state, which an extended curve may follow, or other motions could still take it there, so this doesn't show that holes are captured slowly."]}, "run_times": ["HSE06 relaxation and search for lower electronic states in our DFT code, 2 runs (217 atoms): 68 to 140 s each on one H200.", "HSE06 relaxation and search for lower electronic states in our DFT code (217 atoms): 125 s on one H100.", "HSE06 in our DFT code: both charges' relaxations, the points of both curves, and the searches for lower electronic states, 2 runs (65 to 217 atoms): 161 to 593 s each on one H200.", "HSE06 relaxation of the perfect supercell, and band edges in the primitive cell, in our DFT code, 2 runs (64 to 216 atoms): 10 to 22 s each on one H200.", "HSE06 electron–phonon couplings with the band edges in our DFT code (217 atoms): 695 s on one H200.", "DD-r²SCAN in our DFT code: both charges' relaxations, the points of both curves, and the searches for lower electronic states (217 atoms): 1,255 s on one H200.", "DD-r²SCAN relaxation of the perfect supercell, and band edges in the primitive cell, in our DFT code (216 atoms): 26 s on one H200.", "HISS in our DFT code: both charges' relaxations, the points of both curves, and the searches for lower electronic states (217 atoms): 744 s on one H200.", "HISS relaxation of the perfect supercell, and band edges in the primitive cell, in our DFT code (216 atoms): 36 s on one H200.", "r²SCAN in our DFT code: both charges' relaxations, the points of both curves, and the searches for lower electronic states (217 atoms): 4,461 s on 32 vCPUs (AMD EPYC).", "r²SCAN relaxation of the perfect supercell, and band edges in the primitive cell, in our DFT code (216 atoms): 57 s on 32 vCPUs (AMD EPYC)."]}